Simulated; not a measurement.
{"formula": "Hf3Ir2In3", "space_group": "P-62m", "property": "optical response and colour of a metal", "method": {"name": "r²SCAN", "program": "dft", "known_error": "In our tests on 21 metals, its reflectance near 633 nm missed the measured one by 4 percentage points in the median, but by 19 to 28 in copper, TiN and AuAl₂, and in an earlier test by 38 in VN."}, "notes": ["The spectrum is that of independent particles, without local fields or spin–orbit coupling. The free electrons' damping isn't calculated, but taken as 0.1 eV. The transitions between bands are smeared by 0.1 eV, and their lifetimes, which would smooth peaks and dips, are left out.", "A reflectance is a flat surface's at normal incidence, and the colour is that of its mirror reflection in daylight. They and ε are means over polarisations. The film is free-standing and has that mean ε, and the sunlight is AM1.5G. The sphere is far smaller than the wavelength, and a value for a range is a mean over photon energy.", "The lowest plasmon is taken as the first energy at which ε₁ rises through zero with an ε₂ under 2, or under 5 if that zero is sharp. The strongest peak of energy loss can lie far higher. Over 8 eV ε₁ often grazes zero, so the plasmon can be many eV wide, and another zero could have counted. Its energy hasn't been tested against measurement."], "values": {"unscreened_plasma_energy_of_free_electrons_eV": 3.23, "least_unscreened_plasma_energy_over_polarisations_eV": 2.14, "polarisation_of_plasmon_and_onset": "along c", "lowest_plasmon_eV": 14.11, "interband_onset_eV": null, "reflectance_percent": {"450 nm": 53, "550 nm": 58, "633 nm": 57, "650 nm": 57}, "permittivity_at_633_nm": {"ε1": 2.7, "ε2": 27}, "interband_ε2": {"0.5 eV": 34, "0.75 eV": 41, "1 eV": 52, "1.25 eV": 44, "1.5 eV": 29, "2 eV": 26, "3 eV": 16, "5 eV": 13}, "colour_CIELAB": {"L*": 80, "a*": -3, "b*": 4, "C*": 5}, "sunlight_absorbed_by_an_opaque_piece_percent": 41, "daylight_through_a_10_nm_film_percent": 17, "width_of_hyperbolic_range_eV": 0.08, "absorption_of_a_small_sphere_in_water_um2_per_um3": {"400 to 700 nm": 13, "700 to 1350 nm": 4.0}, "mean_interband_ε2_from_800_to_2500_nm": 42}, "structure": {"cell": {"a": 7.505, "c": 3.231}, "sites": [["Hf", "3f", 0.421, 0, 0], ["Ir", "2d", "1/3", "2/3", 0.5], ["In", "3g", 0.769, 0, 0.5]], "relaxed_in": "r²SCAN", "starting_structure": "a calculated one from the Open Quantum Materials Database"}, "ground_state": {"method": "r²SCAN", "program": "dft", "energy_above_hull_meV_per_atom": 0, "magnetic_order": "none"}, "notes_on_the_results": {"notes": ["The free electrons' plasma energy is 3.23 eV (2.1 across c and 4.7 along c). The plasmon is given for light polarised along c, where the crystal conducts best. That polarisation's ε₁ first rises through zero at 0.78 eV, but with an ε₂ of 33 that is too damped to count as a plasmon. The lowest zero that is sharp, or has little loss, is the plasmon at 14.11 eV.", "Up to 8 eV, the mean ε₂ of the transitions between bands has a local peak of 53 at 1.0 eV. For light polarised along c, the ε₂ of the transitions between bands is already over 1 at 0.3 eV, the lowest energy that is looked at, so no onset is given. A clear window, in which it stays under 1 just above the plasmon, is looked for only where the plasmon lies under 5 eV.", "At 633 nm, depending on the polarisation, it reflects 59% across c and 52% along c, a contrast of 7 points.", "The absorption of a small sphere of it in water has no strong, clear peak between 0.5 and 5 eV, but rises to 42 μm² per μm³ by 5 eV. The sphere's plasmon needs ε₁ near −3.5 and a small ε₂.", "From 0.38 eV to 0.46 eV the crystal is hyperbolic: ε₁ is negative for one polarisation and positive for another, and in both larger in size than ε₂. The loss matters least at 0.41 eV, where ε is 39 + 30i across c and −80 + 61i along c. Its lower end is set by the positive ε₁, and just beyond it ε is 30 + 32i across c. Its upper end is set by the negative ε₁, and just beyond it ε is −53 + 55i along c."]}, "run_times": {"this_property": ["r²SCAN single point with independent-particle optics (8 atoms, 504 k-points, 149 bands, k·p interpolation between the k-points): 2.2 min on 4 vCPUs (AMD EPYC)."]}}